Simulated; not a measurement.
{"formula": "Np2O2Te", "space_group": "I4/mmm", "property": "refractive index and optical absorption", "method": {"name": "r²SCAN by independent particles, moved to HSE06's gap, without excitons, local fields, phonons or spin–orbit coupling", "program": "dft", "known_error": "We have no test on magnets, and in our tests on 54 other crystals with direct gaps over 1.2 eV, it missed the refractive index measured below the gap by 3% on average."}, "notes": ["Spin–orbit coupling, which is left out, splits a partly filled f shell, and may change the gap and this spectrum markedly.", "The onsets share the error of HSE06's gap. We have no test on such magnets, and in our tests on four magnetic dioxides of actinides HSE06 missed the measured gap by 0.3 eV on average.", "The remaining notes are on the crystal's structure and ground state.", "A partly filled 5f shell has several states in r²SCAN, and a calculation can end in one that is up to 0.1 eV per atom above the lowest, with another gap and another ranking of the magnetic orders.", "The ground state's moments on neptunium are the spins alone, without the orbital moments that spin–orbit coupling brings. The real moments on neptunium, and their order, may be quite different, or they may vanish.", "r²SCAN puts the filled 5f levels of neptunium too high and the empty ones too low, so the real gap may be much wider than r²SCAN's, as it was by 1.5 to 2 eV in our tests of three dioxides.", "With spin–orbit coupling a gap in r²SCAN is usually too narrow, so it needn't be nearer the real one than the gap without.", "r²SCAN can choose the wrong magnetic order, or give one to a crystal that really has none."], "caution": "Some of these results are doubtful; see the notes after them.", "structure": {"cell": {"a": 4.016, "c": 12.9}, "sites": [["Np", "4e", 0, 0, 0.3444], ["O", "4d", 0, 0.5, 0.25], ["Te", "2a", 0, 0, 0]], "relaxed_in": "r²SCAN", "starting_structure": "a calculated one from the Alexandria database"}, "values": {"refractive_index_at_long_wavelengths": 2.72, "electronic_permittivity": 7.41, "refractive_index_at_589_nm": 3.17, "refractive_index_at_589_nm_by_polarisation": {"across c": 3.17, "along c": 3.19}, "birefringence_at_long_wavelengths": 0.114, "birefringence_at_589_nm": 0.291, "abbe_number": null, "onset_of_direct_absorption_at_1_per_μm_eV": 2.26, "onset_above_band_gap_eV": 0.17, "onset_of_direct_absorption_at_10_per_μm_eV": 2.36, "direct_absorption_at_589_nm_per_μm": 0, "efficiency_of_an_ideal_solar_cell_0.5_μm_thick_by_direct_absorption_percent": 15.7}, "ground_state": {"method": "r²SCAN", "program": "dft", "energy_above_hull_meV_per_atom": 0, "magnetic_order": "antiferromagnetic"}, "notes_on_the_results": {"notes": ["Every transition is moved up by 1.02 eV, which makes the least direct gap 2.26 eV, as in HSE06. The band gap in HSE06 is 2.09 eV, and without phonons nothing is absorbed between the two.", "The transition across r²SCAN's least direct gap is weak: its Kane energy 2|p|²/m is 0.18 eV, as a mean over polarisations (0.07 across c and 0.40 along c). The first transition at that point whose mean Kane energy is 1 eV or more lies 2.60 eV higher.", "Some polarisation reaches 1 per μm at 2.26 eV, and at 2.35 eV all of them do, a spread of 0.09 eV. By axis, it is first reached at 2.30 eV across c and 2.26 eV along c.", "Up to 9 eV, the mean ε₂, smoothed by 0.1 eV, has peaks of 5.3 at 2.8 eV, 6.2 at 4.3 eV, 9.3 at 6.1 eV and 7.8 at 6.8 eV.", "The mean index doesn't rise from 656 nm to 486, where it is 3.01 and 3.01, so it has no Abbe number.", "Sunlight (AM1.5G) offers 12.7 mA/cm² above the band gap of 2.09 eV, of which a film 500 nm thick on a mirror, with no reflection at its front, absorbs 9.6 by direct transitions. With only the radiative loss of a perfect absorber with that gap, a film's efficiency would be 15.7%.", "In a magnet one shift for all transitions is crude, and those within an ion's own shell, which colour many such crystals, are missing. Its magnetic order, with its orbitals, has less symmetry than the given structure, and so adds to any difference between polarisations. Domains, or warmth, would average that part out. With Np, spin–orbit coupling could lower the edge by anything from almost nothing to about 1.2 eV, and no value from this spectrum is corrected for that. If p, d or f levels of Np and Te form a band edge, spin–orbit coupling mixes them, which can brighten a weak or forbidden transition, though not one that parity forbids, and can shrink the spread between polarisations. r²SCAN misplaces the f levels of Np, so the transitions from or to them are unreliable.", "The order of its spins splits polarisations that the given structure makes alike, so the spread of the onsets is unsure, and the birefringence may owe something to that order.", "The remaining notes are on the crystal's structure and ground state.", "In its magnetic order, a distortion strains the crystal by up to 0.8% and shifts atoms by up to 0.04 Å, which is averaged out in the structure that is given."]}, "run_times": {"this_property": ["HSE06 single point with band energies (10 atoms, 36 k-points, bands at 9 k-points, spin-polarised): 8.8 min on 16 vCPUs (Intel Xeon).", "PBEsol+U single point, 2 runs (10 atoms, 16 k-points, spin-polarised): 24 to 66 s each on 4 vCPUs (Intel Xeon).", "PBEsol+U search for the lowest filling of the orbitals (10 atoms, 16 k-points, spin-polarised, light settings): 4.0 min on 4 vCPUs (Intel Xeon).", "HSE06 single point with band energies, with its SCF unconverged, 2 runs (10 atoms, 36 k-points, bands at 9 k-points, spin-polarised): 3.4 min each on 16 vCPUs (Intel Xeon).", "r²SCAN single point with independent-particle optics, 2 runs (10 atoms, 200 k-points, spin-polarised): 1.9 min (1 k-point for the optics, 63 empty bands) and 12 min (89 empty bands, k·p interpolation between the k-points) on 16 vCPUs (Intel Xeon).", "Together these used 8.3 vCPU-hours."]}}